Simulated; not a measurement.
{"formula": "PbCuO2Cl", "space_group": "Cmcm", "property": "spin–orbit splittings at the band edges", "method": {"name": "r²SCAN with spin–orbit coupling", "program": "dft", "known_error": "In our tests on 11 semiconductors with no atom heavier than tellurium, r²SCAN's split-off energies were typically 5% under the measured ones (in Carrier and Wei, arXiv:cond-mat/0403409), while its gaps are usually too narrow, and its spin splittings have had only one test against measurement (Sakano et al., arXiv:1205.3005)."}, "notes": ["The bands, and so the gap, were made self-consistent with spin–orbit coupling, with no atom moved.", "The crystal has an inversion, which with time reversal keeps every level twofold, so no band's spins are split.", "Coordinates of k are in the reciprocal axes of the conventional cell.", "The remaining notes are on the crystal's structure and ground state.", "r²SCAN binds monovalent Cu in oxides too weakly against divalent Cu and the metal, by about 0.1 eV for each Cu atom in our test against measurement. So it makes Cu₂O unstable against CuO and Cu, though the real one is stable.", "r²SCAN puts Cu's and Ag's filled d levels too high, so such a compound's gap is typically 0.8 to 1.5 eV too narrow, and can close."], "structure": {"cell": {"a": 5.479, "b": 12.287, "c": 5.309}, "sites": [["Pb", "4c", 0, 0.1283, 0.25], ["Cu", "4c", 0, 0.4909, 0.25], ["O", "8e", 0.2729, 0, 0], ["Cl", "4c", 0, 0.7497, 0.25]], "relaxed_in": "r²SCAN", "starting_structure": "a calculated one from the Alexandria database"}, "values": {"r²SCAN_gap_without_the_coupling_eV": 0.77, "r²SCAN_gap_with_the_coupling_eV": 0.73, "valence_top_at": "near k = (0.53, 0.08, 0)", "conduction_bottom_at": "near k = (0.33, 1, 0.5)", "valence_spin_splitting_meV": 0, "valence_spin_splitting_coefficient_α_eV_Å": 0, "conduction_spin_splitting_meV": 0, "conduction_spin_splitting_coefficient_α_eV_Å": 0}, "ground_state": {"method": "r²SCAN", "program": "dft", "energy_above_hull_meV_per_atom": 23, "magnetic_order": "none"}, "notes_on_the_results": {"notes": ["Without the coupling, neither edge is a threefold level that lies clear of the other bands, so no split-off energy is given."]}, "run_times": {"this_property": ["r²SCAN+SOC single point with band energies (10 atoms, 96 k-points, with a search for the band edges over many further k-points): 7 s on 16 vCPUs (AMD EPYC)."]}}